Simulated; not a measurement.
{"formula": "Ti4Fe3Cu", "space_group": "P4/mmm", "property": "magnetic ordering temperature, exchange couplings and magnons", "method": {"name": "r²SCAN linear response, with a classical Monte Carlo", "program": "The DFT code and UppASD 6.0.2"}, "notes": ["The spins are turned slightly, with all the electrons free to relax, and the energy is mapped on E = −Σ J e·e over pairs of unit vectors, so a positive J favours parallel spins.", "The Curie–Weiss temperature is much rougher than an ordering temperature, and can have the wrong sign where couplings compete.", "A coupling's neighbours are the number of such pairs that an atom of its first site has, on average.", "An element's sites are numbered as they come in the structure.", "The remaining notes are on the crystal's structure and ground state.", "r²SCAN puts the magnetic metals Cr, Fe and Co too low in energy beside many of their compounds, so one that has been made can seem unstable, most of all where that element is among its competing phases.", "r²SCAN can give a metal moments that are too large, or that the real one lacks, and can choose the wrong order."], "caution": "Some of these results are doubtful; see the notes after them.", "values": {"curie_temperature_K": 648, "mean_field_temperature_K": 840, "curie_weiss_temperature_K": 838, "model_keeps_the_order": true, "magnon_bandwidth_meV": 481, "mean_spins_by_hirshfeld_partitioning_μB": {"Fe1": 1.19, "Fe2": 1.33}, "chief_couplings": [{"pair": "Fe1–Fe1", "distance_Å": 3.0, "neighbours": 4, "J_meV": 19.8}, {"pair": "Fe1–Fe1", "distance_Å": 5.99, "neighbours": 4, "J_meV": 9.0}, {"pair": "Fe2–Fe2", "distance_Å": 3.0, "neighbours": 4, "J_meV": 29.9}, {"pair": "Fe2–Fe2", "distance_Å": 4.24, "neighbours": 4, "J_meV": 5.1}, {"pair": "Fe2–Fe2", "distance_Å": 5.99, "neighbours": 4, "J_meV": 7.6}, {"pair": "Fe2–Fe2", "distance_Å": 6.04, "neighbours": 1, "J_meV": 5.5}, {"pair": "Fe1–Fe2", "distance_Å": 3.01, "neighbours": 2, "J_meV": 25.9}, {"pair": "Fe1–Fe2", "distance_Å": 4.24, "neighbours": 8, "J_meV": 2.2}]}, "structure": {"cell": {"a": 2.995, "c": 12.049}, "sites": [["Ti", "2g", 0, 0, 0.1221], ["Ti", "2g", 0, 0, 0.3657], ["Fe", "1c", 0.5, 0.5, 0], ["Fe", "2h", 0.5, 0.5, 0.2496], ["Cu", "1d", 0.5, 0.5, 0.5]], "relaxed_in": "r²SCAN", "starting_structure": "a calculated one from the Alexandria database"}, "ground_state": {"method": "r²SCAN", "program": "dft", "energy_above_hull_meV_per_atom": 25, "magnetic_order": "ferrimagnetic", "kind_of_order_is_decided_in_this_method": false}, "notes_on_the_results": {"notes": ["In this calculation it is a metal. The moments on Ti1 (0.89 μB), Ti2 (0.74 μB) and Cu (0.14 μB) count as induced, and not as spins. Induced moments are by Hirshfeld's partitioning. The spins of Fe1 and Fe2 are given the atoms' own moments, by Hirshfeld's partitioning, since the DFT code's figure for the moment that turns with each is much smaller, or of the other sign. The magnons depend on that choice, and are rough.", "All of one atom's couplings add up to: Fe1 +195, Fe2 +226 meV. The model fades them out between 12 and 24 Å, and each sum is of the faded ones, though the chief couplings are given whole.", "In the model this order is stable against every small turn, so no spiral, canting or other order lies lower.", "Pairs with the small moments of Fe1 carry 42% of the couplings. Such moments change their size as they turn, which the model leaves out, so the temperatures are rough.", "The magnons are from linear spin-wave theory without anisotropy, and the stiffness D of ħω = Dq² is 5500 meV Å², the geometric mean of three principal values that run from 2600 to 8000. That is an exchange stiffness A of 9.3 pJ/m. The stiffness is for the crystal's own net moment, which is 0.12 times the sum of the model's spins. With the two so far apart, neither stiffness is given as a value. The higher magnons would be broadened by the electrons' spin flips.", "The response is on a k-mesh of 784 points, with a smearing of 0.1 eV.", "A metal's distant couplings converge slowly. In our test on 142 metals of up to 16 atoms, by the force theorem, a k-mesh 1.5 times as fine, with the couplings faded out by 36 Å, changed the mean-field temperature by a median 1%. It changed those stiffnesses and magnon speeds that we would give as values by a median 3%, and one in ten by over 14%, and it reversed the order's stability against small turns in 9 of the metals."]}, "run_times": {"this_property": ["r²SCAN single point (8 atoms, 243 k-points, spin-polarised, light settings): 11 s on 4 vCPUs (AMD EPYC).", "r²SCAN single point with exchange couplings (8 atoms, 784 k-points, spin-polarised): 9.4 min on 8 vCPUs (Intel Xeon).", "UppASD, classical Heisenberg Monte Carlo temperature scan with the model's ground state and spin waves (3 spins and 2,349 couplings per cell, supercells of some thousands of spins): 11 min on 4 vCPUs (Intel Xeon).", "Together these used 2.0 vCPU-hours."]}}